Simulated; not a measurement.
{"formula": "Y4Sb2AsSe", "space_group": "P2/m", "property": "relaxed structure and formation energy", "method": {"name": "r²SCAN+rVV10", "program": "dft"}, "notes": ["A learned potential took the relaxation's first steps, and DFT finished it. No distortion of lower symmetry was looked for, except any that an order of spins or orbitals brings, so the crystal may be unstable against one.", "The values with spin–orbit coupling rest on a further run, with no atom moved. All the others leave it out.", "The hull is built from a list of measured and predicted phases of these elements, in the same method. Most of those were relaxed by a learned potential and then loosely by DFT, which in a few left the potential's cell as it was.", "In our tests the cohesive energies of 22 transition metals missed by 0.4 eV per atom on average, and a compound carries its elements' errors in proportion.", "The states at the Fermi level are averaged over about 0.1 eV.", "A label such as Y1 counts that element's sites, in the structure's order.", "The formation energy is relative to hcp Y (ferromagnetic in r²SCAN+rVV10, unlike the real metal; the moments lower that metal by about 40 meV per Y atom), rhombohedral Sb, grey As and trigonal Se.", "Our list of phases has no other structure of this formula, so none was compared."], "values": {"formation_energy_eV_per_atom": -1.688, "energy_above_hull_meV_per_atom": 23, "cohesive_energy_eV_per_atom": 5.28, "band_gap_eV": 0.0, "states_at_fermi_level_per_eV_per_atom": 0.23, "unenhanced_sommerfeld_coefficient_mJ_per_K2_per_mol_of_atoms": 0.54, "density_g_per_cm3": 5.85, "volume_Å3_per_atom": 26.73, "magnetic_order": "none", "formation_energy_with_spin_orbit_eV_per_atom": -1.688, "band_gap_with_spin_orbit_eV": 0.0, "states_at_fermi_level_with_spin_orbit_per_eV_per_atom": 0.23, "dimensions_of_bonding": 3, "is_polar": false, "nearest_neighbours_Å": {"Y–As": 2.91, "Y–Se": 2.96, "Y–Sb": 3.02}, "neighbours": {"Y1": "2 As at 2.92 Å, 1 Se at 2.96 Å and 3 Sb (1 at 3.02 and 2 at 3.06 Å)", "Y2": "1 As at 2.91 Å, 2 Se at 2.96 Å and 3 Sb (2 at 3.02 and 1 at 3.06 Å)", "Sb1": "6 Y at 3.02 Å [octahedron]", "Sb2": "6 Y at 3.06 Å [octahedron]", "As": "6 Y (2 at 2.91 and 4 at 2.92 Å) [AsY₆ octahedron]", "Se": "6 Y at 2.96 Å [SeY₆ octahedron]"}, "lowest_mixture_of_other_formulas": [{"formula": "Y6Sb5Se", "space_group": "C2/m", "share_of_atoms": 0.6, "formation_energy_eV_per_atom": -1.53, "structure_is_from": "Alexandria"}, {"formula": "Y3As2Se", "space_group": "Immm", "share_of_atoms": 0.3, "formation_energy_eV_per_atom": -1.972, "structure_is_from": "OQMD"}, {"formula": "Y2AsSe", "space_group": "I4_1/amd", "share_of_atoms": 0.1, "formation_energy_eV_per_atom": -2.007, "structure_is_by_analogy": true}], "energy_above_that_mixture_meV_per_atom": 23}, "structure": {"cell": {"a": 7.319, "b": 4.223, "c": 7.333, "beta": 109.36}, "sites": [["Y", "2m", 0.2405, 0, 0.7358], ["Y", "2n", 0.2484, 0.5, 0.2608], ["Sb", "1a", 0, 0, 0], ["Sb", "1e", 0.5, 0.5, 0], ["As", "1f", 0, 0.5, 0.5], ["Se", "1g", 0.5, 0, 0.5]], "relaxed_in": "r²SCAN+rVV10", "before_relaxation": {"source": "a calculated one from the Alexandria database", "space_group": "P2/m", "cell": {"a": 7.346, "b": 4.245, "c": 7.376, "beta": 109.3}, "sites": [["Y", "2m", 0.2407, 0, 0.7352], ["Y", "2n", 0.2488, 0.5, 0.2615], ["Sb", "1a", 0, 0, 0], ["Sb", "1e", 0.5, 0.5, 0], ["As", "1f", 0, 0.5, 0.5], ["Se", "1g", 0.5, 0, 0.5]]}}, "notes_on_the_results": {"notes": ["Through its 2 As and 1 Se, Y1 shares edges with 3 Y, and corners with 9 Y (Y–As/Se–Y 91 to 180°). Through its 1 As and 2 Se, Y2 shares edges with 3 Y, and corners with 9 Y (Y–As/Se–Y 91 to 180°). That count leaves out Sb.", "No lower state came from starting with parallel spins."], "on_the_method": {"known_error": "On compounds with a large volume per atom in our tests, it missed measured formation enthalpies by 0.06 eV per atom and volumes by 1.7% on average. Its competing phases and elements may have used any of our builds. Put on one zero, their energies agreed within 0.13 meV per atom in nine of ten, but about one magnetic run in fifty ended in another state."}}, "run_times": {"relaxation_and_ground_state": ["The learned potential PET-MAD, first guess at the structure, which DFT may not use (8 atoms): 12 s on 4 vCPUs (AMD EPYC).", "r²SCAN+rVV10 single point, 2 runs (8 atoms): 11 s (144 k-points, light settings) and 12 s (48 k-points, spin-polarised) on 4 vCPUs (AMD EPYC).", "r²SCAN+rVV10 single point, 3 runs (8 atoms): from 7 s (144 k-points, spin-polarised, light settings) to 10 s (420 k-points) on 16 vCPUs (AMD EPYC), summing to 25 s.", "r²SCAN+rVV10 relaxation, 2 runs (8 atoms): 7 s (180 k-points, 5 steps) and 17 s (420 k-points, 4 steps) on 16 vCPUs (AMD EPYC).", "r²SCAN+rVV10 single point with band energies (8 atoms, 224 k-points, bands at 299 k-points): 10 s on 16 vCPUs (AMD EPYC).", "r²SCAN+rVV10 single point with density of states (8 atoms, 96 k-points, 768-point k-mesh for the density of states): 10 s on 16 vCPUs (AMD EPYC).", "r²SCAN+rVV10+SOC single point with density of states (8 atoms, 96 k-points, 768-point k-mesh for the density of states): 31 s on 16 vCPUs (AMD EPYC).", "Together these used 29 vCPU-minutes."]}}